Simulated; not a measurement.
{"formula": "YCo2BC", "space_group": "Cmcm", "property": "band gap", "method": {"name": "HSE06, without phonons or spin–orbit coupling", "program": "dft", "known_error": "In our tests HSE06 closed several narrow gaps, of up to 0.3 eV, and an optical one of 0.75 eV. A zero can also be false where the real crystal has a lower symmetry."}, "notes": ["The remaining notes are on the crystal's structure and ground state.", "r²SCAN puts the magnetic metals Cr, Fe and Co too low in energy beside many of their compounds, so one that has been made can seem unstable, most of all where that element is among its competing phases."], "values": {"band_gap_eV": 0.0}, "structure": {"cell": {"a": 3.527, "b": 9.928, "c": 6.488}, "sites": [["Y", "4c", 0, 0.447, 0.25], ["Co", "8f", 0, 0.1713, 0.0617], ["B", "4c", 0, 0.7295, 0.25], ["C", "4a", 0, 0, 0]], "relaxed_in": "r²SCAN", "starting_structure": "a calculated one from the Alexandria database"}, "ground_state": {"method": "r²SCAN", "program": "dft", "energy_above_hull_meV_per_atom": 162, "band_gap_eV": 0.0, "magnetic_order": "none"}, "run_times": {"this_property": ["HSE06 single point with band energies (10 atoms, 144 k-points, bands at 12 k-points): 10 s on 16 vCPUs (AMD EPYC)."]}}